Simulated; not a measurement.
{"formula": "HfGeO4", "space_group": "I4_1/amd", "property": "dielectric response", "method": {"name": "r²SCAN perturbation theory, at 0 K", "program": "dft", "known_error": "In our tests against measurements, in r²SCAN, electronic permittivities under 5, in transition metals' compounds, were typically 10% off (4 crystals), and static ones under 20 were 4% off (85, mostly measured at room temperature)."}, "notes": ["The indices and the reflectance, at normal incidence, hold well below the gap and above the vibrations, and the polarisability is by Clausius and Mossotti's relation. A single permittivity is a mean over directions, and the single index and the reflectance follow from the mean electronic permittivity. The principal indices are listed lowest first, and the birefringence is their spread.", "Tensors have x along a and y in the plane of a and b, and a Born tensor is that of the atom at its site's listed position, with a row for each direction of the field.", "The listed frequencies are harmonic, at Γ and transverse, with each degenerate set given once. Stability away from Γ wasn't calculated.", "The values leave out spin–orbit coupling.", "The remaining notes are on the crystal's structure and ground state.", "The gap in r²SCAN is typically 20 to 30% too narrow, by our tests."], "caution": "The crystal's structure or ground state is in some doubt; see the notes after the results.", "values": {"static_permittivity": 13.6, "electronic_permittivity": 4.0, "ionic_permittivity": 9.59, "refractive_index": 2.0, "principal_refractive_indices": [1.964, 1.964, 2.068], "birefringence": 0.104, "reflectance_below_the_gap": 0.111, "electronic_polarisability_Å3_per_formula_unit": 8.31, "static_permittivity_tensor": [[13.9, 0, 0], [0, 13.9, 0], [0, 0, 13.0]], "electronic_permittivity_tensor": [[3.86, 0, 0], [0, 3.86, 0], [0, 0, 4.28]], "born_charges_e": [{"site": "Hf", "mean": 5.25, "tensor": [[5.49, 0, 0], [0, 5.49, 0], [0, 0, 4.77]]}, {"site": "Ge", "mean": 3.56, "tensor": [[3.23, 0, 0], [0, 3.23, 0], [0, 0, 4.23]]}, {"site": "O", "mean": -2.2, "tensor": [[-1.18, 0, 0], [0, -3.18, -0.35], [0, -0.2, -2.25]]}], "infrared_active_frequencies_cm-1": [219, 248, 266, 360, 435, 717, 830], "permittivity_that_each_adds": [3.18, 2.09, 2.26, 0.29, 0.63, 0.94, 0.2], "other_optical_frequencies_cm-1": [115, 137, 138, 184, 208, 220, 276, 301, 367, 395, 435, 530, 535, 796, 888, 893, 921], "highest_polar_longitudinal_frequency_cm-1": 905}, "structure": {"origin_choice": 2, "cell": {"a": 6.671, "c": 6.258}, "sites": [["Hf", "4a", 0, 0.75, 0.125], ["Ge", "4b", 0, 0.25, 0.375], ["O", "16h", 0, 0.0624, 0.1814]], "relaxed_in": "r²SCAN", "starting_structure": "a calculated one from the Open Quantum Materials Database"}, "ground_state": {"method": "r²SCAN", "program": "dft", "energy_above_hull_meV_per_atom": 20, "magnetic_order": "none"}, "notes_on_the_results": {"notes": ["Of the 9.59 that the ions add to the mean permittivity, 3.18 comes from the vibration at 219 cm⁻¹ (kinetic energy 43% Hf, 29% Ge and 28% O), 2.26 from that at 266 cm⁻¹ (66% O and 34% Ge) and 2.09 from that at 248 cm⁻¹ (45% O, 40% Hf and 15% Ge). The polar vibrations' mean frequency, weighted by what each adds and taken over inverse squares, is 262 cm⁻¹.", "The lowest optical vibration's kinetic energy is 100% O, and the highest one's 100% O.", "The structure's symmetry forbids piezoelectricity.", "The remaining notes are on the crystal's structure and ground state.", "The crystal lies 20 meV per atom above another structure of this formula, a measured one (COD 1001684) in space group I4_1/a."]}, "run_times": {"this_property": ["r²SCAN DFPT Γ-point phonons, permittivity and Born charges with their ground state (12 atoms, 4×4×4 k-mesh, further k-points of its own for the field's response): 17 s on 16 vCPUs (AMD EPYC)."]}}